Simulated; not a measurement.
{"formula": "Cs2KNaH4", "space_group": "P2/m", "property": "spin–orbit splittings at the band edges", "method": {"name": "r²SCAN with spin–orbit coupling", "program": "dft", "known_error": "In our tests on 11 semiconductors with no atom heavier than tellurium, r²SCAN's split-off energies were typically 5% under the measured ones (in Carrier and Wei, arXiv:cond-mat/0403409), while its gaps are usually too narrow, and its spin splittings have had only one test against measurement (Sakano et al., arXiv:1205.3005)."}, "notes": ["The bands, and so the gap, were made self-consistent with spin–orbit coupling, with no atom moved.", "The crystal has an inversion, which with time reversal keeps every level twofold, so no band's spins are split.", "The remaining notes are on the crystal's structure and ground state.", "The gap in r²SCAN is typically 20 to 30% too narrow, by our tests."], "values": {"r²SCAN_gap_without_the_coupling_eV": 2.61, "r²SCAN_gap_with_the_coupling_eV": 2.61, "valence_top_at": "Γ", "conduction_bottom_at": "Γ", "valence_spin_splitting_meV": 0, "valence_spin_splitting_coefficient_α_eV_Å": 0, "conduction_spin_splitting_meV": 0, "conduction_spin_splitting_coefficient_α_eV_Å": 0}, "structure": {"cell": {"a": 6.99, "b": 4.093, "c": 7.275, "beta": 108.33}, "sites": [["Cs", "1a", 0, 0, 0], ["Cs", "1e", 0.5, 0.5, 0], ["K", "1f", 0, 0.5, 0.5], ["Na", "1g", 0.5, 0, 0.5], ["H", "2m", 0.2556, 0, 0.7087], ["H", "2n", 0.2713, 0.5, 0.2898]], "relaxed_in": "r²SCAN", "starting_structure": "a calculated one from the Alexandria database"}, "ground_state": {"method": "r²SCAN", "program": "dft", "energy_above_hull_meV_per_atom": 66, "magnetic_order": "none"}, "notes_on_the_results": {"notes": ["Without the coupling, neither edge is a threefold level that lies clear of the other bands, so no split-off energy is given."]}, "run_times": {"this_property": ["r²SCAN+SOC single point with band energies (8 atoms, 54 k-points, with a search for the band edges over many further k-points): 12 s on 16 vCPUs (Intel Xeon)."]}}